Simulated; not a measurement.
{"series": "decomposition of an adsorbed fragment, as the reaction changes (crystal: Ge; face: (001)-2×1; cover of the other sites: none; bridging neighbouring atoms of two dimers in one row (Ge and Ge))", "what_changes": "the reaction", "about": "These values are gathered from the members' own records, and the series may have further members that aren't given here. A pair of members is compared in the methods that have both. The methods disagree on it if two put it in opposite orders, each by more than any stated margin, and it's otherwise too close to tell if one is within that margin. Signs are counted likewise. A percentage is null where the mean size is within the margin. Agreement between methods doesn't show that they're right.", "quantities": [{"quantity": "the barrier from the lowest earlier minimum on the surface to the saddle, in eV", "methods_and_checks": ["Plane-wave PAW DFT on slabs in the DFT code, with no zero-point terms. A learned potential proposed the structures, r²SCAN+rVV10 converged them, and any other method is a single point on those. This sort of step missed our check against measurements. Against a barrier that we estimated from the measured lifetime of SiH₃ on Si(001) and an assumed prefactor, with zero-point terms added and the lowest of our mechanisms, r²SCAN+rVV10 was 0.34 eV too low (36% of its size). On the same structures the error was 0.34 eV (37%) in HSE06-D3(BJ), 0.53 eV (56%) in rev-vdW-DF2, 0.40 eV (43%) in RPBE. RPBE has no dispersion term, so can put a state that dispersion binds, as it does a large adsorbed molecule, far too high. The methods' agreement is therefore also counted without it."], "members": [{"member": "AsH* → As* + H*", "note": "Other bonds changed too, so its value isn't this step's."}, {"member": "BCl* → B* + Cl*", "note": "Its own record lists a doubt.", "r²SCAN+rVV10": 1.46, "HSE06-D3(BJ)": 1.58, "rev-vdW-DF2": 1.4, "RPBE": 1.38}, {"member": "BH* → B* + H*", "note": "Its own record lists a doubt.", "r²SCAN+rVV10": 1.97, "HSE06-D3(BJ)": 2.07, "rev-vdW-DF2": 1.86, "RPBE": 1.89}, {"member": "CH₂* → CH* + H*", "note": "Its own record lists a doubt.", "r²SCAN+rVV10": 2.76, "HSE06-D3(BJ)": 2.98, "rev-vdW-DF2": 2.65, "RPBE": 2.75}, {"member": "GaCH₃* → Ga* + CH₃*", "note": "Its value was withheld."}, {"member": "GeH₂* → GeH* + H*", "note": "Other bonds changed too, so its value isn't this step's."}, {"member": "NH* → N* + H*", "note": "Its own record lists a doubt.", "r²SCAN+rVV10": 2.32, "HSE06-D3(BJ)": 2.6, "rev-vdW-DF2": 2.18, "RPBE": 2.28}, {"member": "PH* → P* + H*", "note": "Other bonds changed too, so its value isn't this step's."}, {"member": "SbH* → Sb* + H*", "r²SCAN+rVV10": 1.25, "HSE06-D3(BJ)": 1.36, "rev-vdW-DF2": 1.03, "RPBE": 1.16}, {"member": "SiCl₂* → SiCl* + Cl*", "r²SCAN+rVV10": 0.67, "HSE06-D3(BJ)": 0.69, "rev-vdW-DF2": 0.58, "RPBE": 0.6}, {"member": "SiH₂* → SiH* + H*", "r²SCAN+rVV10": 1.12, "HSE06-D3(BJ)": 1.17, "rev-vdW-DF2": 1.06, "RPBE": 1.13}, {"member": "SnH₂* → SnH* + H*", "note": "Its own record lists a doubt.", "r²SCAN+rVV10": 0.6, "HSE06-D3(BJ)": 0.69, "rev-vdW-DF2": 0.56, "RPBE": 0.63}], "agreement": {"margin": 0.03, "all methods but RPBE": {"on_each_member's_sign": {"agree": 8, "disagree": 0}, "on_each_pair's_order": {"agree": 26, "disagree": 0, "too_close_to_tell": 2}}, "all methods": {"on_each_member's_sign": {"agree": 8, "disagree": 0}, "on_each_pair's_order": {"agree": 26, "disagree": 0, "too_close_to_tell": 2}}, "HSE06-D3(BJ) against r²SCAN+rVV10": {"on_each_member's_sign": {"agree": 8, "disagree": 0}, "on_each_pair's_order": {"agree": 27, "disagree": 0, "too_close_to_tell": 1}, "mean_difference": 0.124, "mean_absolute_difference_as_percent_of_the_mean_size": 8.1, "mean_absolute_difference_in_changes_between_members_as_percent_of_their_mean_size": 10.6}, "rev-vdW-DF2 against r²SCAN+rVV10": {"on_each_member's_sign": {"agree": 8, "disagree": 0}, "on_each_pair's_order": {"agree": 26, "disagree": 0, "too_close_to_tell": 2}, "mean_difference": -0.104, "mean_absolute_difference_as_percent_of_the_mean_size": 6.8, "mean_absolute_difference_in_changes_between_members_as_percent_of_their_mean_size": 7.0}, "RPBE against r²SCAN+rVV10": {"on_each_member's_sign": {"agree": 8, "disagree": 0}, "on_each_pair's_order": {"agree": 26, "disagree": 0, "too_close_to_tell": 2}, "mean_difference": -0.0413, "mean_absolute_difference_as_percent_of_the_mean_size": 3.4, "mean_absolute_difference_in_changes_between_members_as_percent_of_their_mean_size": 5.9}}}, {"quantity": "the largest rise on the whole way from the reactants to the products, any desorption included, in eV", "methods_and_checks": ["Plane-wave PAW DFT on slabs in the DFT code, with no zero-point terms. A learned potential proposed the structures, r²SCAN+rVV10 converged them, and any other method is a single point on those. This sort of step missed our check against measurements. Against a barrier that we estimated from the measured lifetime of SiH₃ on Si(001) and an assumed prefactor, with zero-point terms added and the lowest of our mechanisms, r²SCAN+rVV10 was 0.34 eV too low (36% of its size). On the same structures the error was 0.34 eV (37%) in HSE06-D3(BJ), 0.53 eV (56%) in rev-vdW-DF2, 0.40 eV (43%) in RPBE. RPBE has no dispersion term, so can put a state that dispersion binds, as it does a large adsorbed molecule, far too high. The methods' agreement is therefore also counted without it."], "members": [{"member": "AsH* → As* + H*", "note": "Other bonds changed too, so its value isn't this step's."}, {"member": "BCl* → B* + Cl*", "note": "Its own record lists a doubt.", "r²SCAN+rVV10": 1.46, "HSE06-D3(BJ)": 1.58, "rev-vdW-DF2": 1.4, "RPBE": 1.38}, {"member": "BH* → B* + H*", "note": "Its own record lists a doubt.", "r²SCAN+rVV10": 1.97, "HSE06-D3(BJ)": 2.07, "rev-vdW-DF2": 1.86, "RPBE": 1.89}, {"member": "CH₂* → CH* + H*", "note": "Its own record lists a doubt.", "r²SCAN+rVV10": 2.76, "HSE06-D3(BJ)": 2.98, "rev-vdW-DF2": 2.65, "RPBE": 2.75}, {"member": "GaCH₃* → Ga* + CH₃*", "note": "Its value was withheld."}, {"member": "GeH₂* → GeH* + H*", "note": "Other bonds changed too, so its value isn't this step's."}, {"member": "NH* → N* + H*", "note": "Its own record lists a doubt.", "r²SCAN+rVV10": 2.32, "HSE06-D3(BJ)": 2.6, "rev-vdW-DF2": 2.18, "RPBE": 2.28}, {"member": "PH* → P* + H*", "note": "Other bonds changed too, so its value isn't this step's."}, {"member": "SbH* → Sb* + H*", "r²SCAN+rVV10": 1.25, "HSE06-D3(BJ)": 1.36, "rev-vdW-DF2": 1.03, "RPBE": 1.16}, {"member": "SiCl₂* → SiCl* + Cl*", "r²SCAN+rVV10": 0.67, "HSE06-D3(BJ)": 0.69, "rev-vdW-DF2": 0.58, "RPBE": 0.6}, {"member": "SiH₂* → SiH* + H*", "r²SCAN+rVV10": 1.12, "HSE06-D3(BJ)": 1.17, "rev-vdW-DF2": 1.06, "RPBE": 1.13}, {"member": "SnH₂* → SnH* + H*", "note": "Its own record lists a doubt.", "r²SCAN+rVV10": 0.6, "HSE06-D3(BJ)": 0.69, "rev-vdW-DF2": 0.56, "RPBE": 0.63}], "agreement": {"margin": 0.03, "all methods but RPBE": {"on_each_member's_sign": {"agree": 8, "disagree": 0}, "on_each_pair's_order": {"agree": 26, "disagree": 0, "too_close_to_tell": 2}}, "all methods": {"on_each_member's_sign": {"agree": 8, "disagree": 0}, "on_each_pair's_order": {"agree": 26, "disagree": 0, "too_close_to_tell": 2}}, "HSE06-D3(BJ) against r²SCAN+rVV10": {"on_each_member's_sign": {"agree": 8, "disagree": 0}, "on_each_pair's_order": {"agree": 27, "disagree": 0, "too_close_to_tell": 1}, "mean_difference": 0.124, "mean_absolute_difference_as_percent_of_the_mean_size": 8.1, "mean_absolute_difference_in_changes_between_members_as_percent_of_their_mean_size": 10.6}, "rev-vdW-DF2 against r²SCAN+rVV10": {"on_each_member's_sign": {"agree": 8, "disagree": 0}, "on_each_pair's_order": {"agree": 26, "disagree": 0, "too_close_to_tell": 2}, "mean_difference": -0.104, "mean_absolute_difference_as_percent_of_the_mean_size": 6.8, "mean_absolute_difference_in_changes_between_members_as_percent_of_their_mean_size": 7.0}, "RPBE against r²SCAN+rVV10": {"on_each_member's_sign": {"agree": 8, "disagree": 0}, "on_each_pair's_order": {"agree": 26, "disagree": 0, "too_close_to_tell": 2}, "mean_difference": -0.0413, "mean_absolute_difference_as_percent_of_the_mean_size": 3.4, "mean_absolute_difference_in_changes_between_members_as_percent_of_their_mean_size": 5.9}}}, {"quantity": "the reaction energy, in eV", "methods_and_checks": ["Plane-wave PAW DFT on slabs in the DFT code, with no zero-point terms. A learned potential proposed the structures, r²SCAN+rVV10 converged them, and any other method is a single point on those. This sort of step missed our check against measurements. Against a barrier that we estimated from the measured lifetime of SiH₃ on Si(001) and an assumed prefactor, with zero-point terms added and the lowest of our mechanisms, r²SCAN+rVV10 was 0.34 eV too low (36% of its size). On the same structures the error was 0.34 eV (37%) in HSE06-D3(BJ), 0.53 eV (56%) in rev-vdW-DF2, 0.40 eV (43%) in RPBE. RPBE has no dispersion term, so can put a state that dispersion binds, as it does a large adsorbed molecule, far too high. The methods' agreement is therefore also counted without it."], "members": [{"member": "AsH* → As* + H*", "note": "Its own record lists a doubt.", "r²SCAN+rVV10": -0.37, "HSE06-D3(BJ)": -0.3, "rev-vdW-DF2": -0.26, "RPBE": -0.18}, {"member": "BCl* → B* + Cl*", "note": "Its own record lists a doubt.", "r²SCAN+rVV10": 0.56, "HSE06-D3(BJ)": 0.69, "rev-vdW-DF2": 0.61, "RPBE": 0.49}, {"member": "BH* → B* + H*", "note": "Its own record lists a doubt.", "r²SCAN+rVV10": 0.68, "HSE06-D3(BJ)": 0.8, "rev-vdW-DF2": 0.82, "RPBE": 0.8}, {"member": "CH₂* → CH* + H*", "note": "Its own record lists a doubt.", "r²SCAN+rVV10": 0.67, "HSE06-D3(BJ)": 0.82, "rev-vdW-DF2": 0.72, "RPBE": 0.71}, {"member": "GaCH₃* → Ga* + CH₃*", "note": "Its value was withheld."}, {"member": "GeH₂* → GeH* + H*", "note": "Its own record lists a doubt.", "r²SCAN+rVV10": -0.6, "HSE06-D3(BJ)": -0.56, "rev-vdW-DF2": -0.52, "RPBE": -0.42}, {"member": "NH* → N* + H*", "note": "Its own record lists a doubt.", "r²SCAN+rVV10": 0.69, "HSE06-D3(BJ)": 0.85, "rev-vdW-DF2": 0.42, "RPBE": 0.38}, {"member": "PH* → P* + H*", "note": "Its own record lists a doubt.", "r²SCAN+rVV10": -0.26, "HSE06-D3(BJ)": -0.17, "rev-vdW-DF2": -0.09, "RPBE": -0.11}, {"member": "SbH* → Sb* + H*", "r²SCAN+rVV10": -0.4, "HSE06-D3(BJ)": -0.34, "rev-vdW-DF2": -0.31, "RPBE": -0.22}, {"member": "SiCl₂* → SiCl* + Cl*", "r²SCAN+rVV10": 0.02, "HSE06-D3(BJ)": 0.02, "rev-vdW-DF2": 0.04, "RPBE": 0.15}, {"member": "SiH₂* → SiH* + H*", "r²SCAN+rVV10": -0.26, "HSE06-D3(BJ)": -0.22, "rev-vdW-DF2": -0.13, "RPBE": -0.06}, {"member": "SnH₂* → SnH* + H*", "note": "Its own record lists a doubt.", "r²SCAN+rVV10": -0.85, "HSE06-D3(BJ)": -0.87, "rev-vdW-DF2": -0.81, "RPBE": -0.67}], "agreement": {"margin": 0.03, "all methods but RPBE": {"on_each_member's_sign": {"agree": 10, "disagree": 0, "too_close_to_tell": 1}, "on_each_pair's_order": {"agree": 49, "disagree": 2, "too_close_to_tell": 4}}, "all methods": {"on_each_member's_sign": {"agree": 10, "disagree": 0, "too_close_to_tell": 1}, "on_each_pair's_order": {"agree": 49, "disagree": 3, "too_close_to_tell": 3}}, "HSE06-D3(BJ) against r²SCAN+rVV10": {"on_each_member's_sign": {"agree": 10, "disagree": 0, "too_close_to_tell": 1}, "on_each_pair's_order": {"agree": 50, "disagree": 0, "too_close_to_tell": 5}, "mean_difference": 0.0764, "mean_absolute_difference_as_percent_of_the_mean_size": 16.4, "mean_absolute_difference_in_changes_between_members_as_percent_of_their_mean_size": 10.8}, "rev-vdW-DF2 against r²SCAN+rVV10": {"on_each_member's_sign": {"agree": 10, "disagree": 0, "too_close_to_tell": 1}, "on_each_pair's_order": {"agree": 49, "disagree": 1, "too_close_to_tell": 5}, "mean_difference": 0.0555, "mean_absolute_difference_as_percent_of_the_mean_size": 21.5, "mean_absolute_difference_in_changes_between_members_as_percent_of_their_mean_size": 17.1}, "RPBE against r²SCAN+rVV10": {"on_each_member's_sign": {"agree": 10, "disagree": 0, "too_close_to_tell": 1}, "on_each_pair's_order": {"agree": 49, "disagree": 1, "too_close_to_tell": 5}, "mean_difference": 0.09, "mean_absolute_difference_as_percent_of_the_mean_size": 32.6, "mean_absolute_difference_in_changes_between_members_as_percent_of_their_mean_size": 23.0}}}]}